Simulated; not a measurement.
{"formula": "YFe2GaC", "space_group": "Cmcm", "property": "Bader charges", "method": {"name": "r²SCAN, with Bader's analysis of the density", "program": "our DFT code", "known_error": "In our tests on over 100 crystals, our DFT code's and VASP's mean charges of an element differed by 0.01 e in the median, and by about 0.3 e at most, in perchlorates, where our DFT code's match a calculation with all the electrons."}, "notes": ["A Bader charge is not an oxidation state: in a salt it's usually smaller, and in an alloy it also counts how the atoms share the space.", "Our own script averages the atoms' charges, and gives any maximum of the density on a bond between two like atoms of a non-metal or metalloid to those atoms.", "Electrons between the atoms, as in an electride, count as an atom's unless the density has a maximum there.", "The remaining notes are on the crystal's structure and ground state.", "r²SCAN puts the magnetic metals Cr, Fe and Co too low in energy beside many of their compounds, so one that has been made can seem unstable, most of all where that element is among its competing phases.", "r²SCAN can give a metal moments that are too large, or that the real one lacks, and can choose the wrong order."], "structure": {"cell": {"a": 3.642, "b": 10.804, "c": 7.271}, "sites": [["Y", "4c", 0, 0.4621, 0.25], ["Fe", "8f", 0, 0.1653, 0.054], ["Ga", "4c", 0, 0.7371, 0.25], ["C", "4a", 0, 0, 0]], "relaxed_in": "r²SCAN", "starting_structure": "a calculated one, made by putting other elements into a structure from the Materials Project or the Crystallography Open Database and relaxing it with the learned potential PET-OMat"}, "values": {"mean_charges_e": {"Y": 1.82, "Fe": 0.13, "Ga": -0.52, "C": -1.57}, "mean_basin_volumes_Å3": {"Y": 14.0, "Fe": 13.3, "Ga": 16.7, "C": 14.2}}, "ground_state": {"method": "r²SCAN", "program": "our DFT code", "energy_above_hull_meV_per_atom": 54, "magnetic_order": "antiferromagnetic"}, "run_times": {"this_property": ["Our DFT code, r²SCAN single point with Bader charges (20 atoms, 300 k-points, spin-polarised): 92 s on 16 vCPUs (AMD EPYC)."]}}